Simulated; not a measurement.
{"material": "amorphous Hf₆₉Al₁₈Ti₁₃ oxide", "nominal_atomic_percent": {"Al": 6.19, "Hf": 23.71, "O": 65.64, "Ti": 4.47}, "how_its_cells_were_made": "The learned potential PET-MAD-S 1.6 cooled 6 melts of about 100 atoms (starting temperature 4200 to 4500 K) at 93 to 99 K/ps, with its pressure corrected to DFT's, to 45% of their starting temperature, and then to 300 K in a few ps. VASP, in r²SCAN+rVV10 without spin, then relaxed each glass's atoms and volume at 0 K. Springs kept the hot anions from pairing. So fast a quench leaves more disorder than a real glass has, and the composition may really crystallise or unmix.", "cell": "Number 6 of 6. One cell's values scatter about the glass's.", "atoms_in_the_cell": {"Al": 6, "Hf": 24, "O": 65, "Ti": 4}, "structure": {"method": "A learned potential's quench, last relaxed in r²SCAN+rVV10 by our DFT code.", "cubic_cell_side_angstrom": 10.704, "positions_angstrom": {"Al": [[5.15, 2.65, 10.38], [10.29, 3.85, 2.43], [2.43, 7.49, 1.13], [3.66, 0.55, 5.58], [7.65, 3.31, 1.36], [9.54, 0.57, 9.4]], "Hf": [[4.51, 3.25, 6.71], [1.2, 3.25, 7.05], [8.88, 5.92, 6.93], [8.83, 7.34, 3.75], [2.75, 4.97, 9.5], [1.51, 9.13, 4.22], [5.39, 8.18, 2.61], [8.72, 10.01, 5.97], [4.08, 0.82, 2.48], [5.13, 7.87, 9.85], [3.19, 4.46, 2.11], [6.37, 4.89, 4.3], [9.1, 0.5, 2.97], [1.51, 2.26, 4.01], [6.74, 0.27, 0.71], [6.3, 0.08, 8.2], [2.14, 10.45, 9.83], [6.53, 5.01, 9.09], [0.02, 9.2, 1.21], [0.73, 5.74, 4.73], [6.33, 7.88, 6.46], [2.64, 8.15, 7.45], [8.11, 7.87, 0.58], [3.81, 6.6, 4.76]], "O": [[4.36, 7.51, 6.67], [4.78, 5.55, 2.98], [8.1, 5.71, 4.98], [1.51, 8.46, 10.64], [10.67, 7.61, 4.41], [7.99, 1.6, 1.63], [6.67, 3.64, 10.65], [6.37, 8.94, 0.34], [5.4, 1.82, 1.33], [6.94, 6.61, 10.22], [10.53, 4.81, 6.49], [1.32, 3.63, 2.3], [2.35, 5.81, 3.51], [2.63, 9.91, 6.19], [2.97, 0.2, 0.89], [4.17, 7.79, 1.02], [8.6, 9.36, 3.98], [1.18, 9.29, 8.26], [8.54, 4.69, 8.6], [3.72, 8.44, 3.8], [5.02, 0.76, 4.44], [6.56, 9.84, 6.04], [8.15, 0.96, 4.67], [1.77, 1.16, 8.33], [4.61, 4.91, 5.56], [10.13, 7.19, 7.72], [2.5, 0.37, 3.96], [0.2, 0.1, 10.5], [7.21, 7.3, 2.37], [3.43, 2.67, 3.08], [2.02, 7.23, 5.68], [0.07, 9.89, 5.52], [9.67, 7.59, 1.87], [1.58, 3.91, 5.08], [5.32, 3.39, 8.57], [5.4, 0.93, 9.78], [6.3, 3.11, 5.49], [10.22, 2.26, 3.28], [5.64, 10.13, 2.35], [2.99, 2.16, 5.9], [7.19, 4.01, 2.83], [4.61, 5.98, 9.31], [1.99, 6.69, 8.69], [3.69, 9.11, 9.06], [6.81, 6.07, 7.35], [0.52, 1.68, 5.96], [1.56, 8.31, 2.38], [3.72, 3.65, 0.14], [8.38, 7.95, 6.11], [7.61, 1.04, 7.06], [0.21, 10.35, 2.87], [2.94, 4.16, 7.6], [9.61, 8.54, 10.12], [10.35, 5.95, 10.19], [9.8, 10.64, 7.73], [9.63, 2.32, 9.38], [0.94, 3.96, 9.08], [10.07, 5.3, 3.38], [8.57, 9.91, 1.38], [4.97, 1.07, 6.91], [7.83, 0.18, 9.64], [6.25, 8.75, 8.36], [9.32, 3.88, 0.95], [5.89, 7.18, 4.55], [2.38, 5.8, 0.69]], "Ti": [[9.89, 4.04, 9.78], [0.18, 7.38, 9.31], [0.82, 0.08, 7.03], [6.53, 1.26, 5.47]]}}, "density": {"method": "The volume that VASP's r²SCAN+rVV10 gave after the learned potential's quench.", "known_error": "It was 4% from the measured density (root mean square) in 45 oxide glasses and dense films.", "g_per_cm3": 7.69}, "thermal_conductivity": {"method": "Calculated by the harmonic theory of Allen and Feldman, in r²SCAN+rVV10 without spin, by our plane-wave PAW DFT code. That relaxed the cell's atoms again at its volume, to 0.003 eV/Å, and found its force constants by perturbation theory, at 500 eV and Γ. They were interpolated to 4×4×4 wavevectors, with the long-ranged forces of the Born charges. A mode's diffusivity sums its couplings to the others by the heat flux, and we gave that sum's delta function a Gaussian's standard deviation of 1.2 meV, which is four spacings of the lower half of the modes. The modes have Bose–Einstein statistics, and the structure is frozen at every temperature. Anharmonicity, the long free paths of sound waves, any electrons' heat and a film's interfaces are left out.", "known_error": "It usually reads low, and it failed its check on films. For about 55 bulk oxide glasses at room temperature, it gave a median 0.8 of the measured value, and 0.65 to 1.1 for eight in ten. About a quarter of those were measured as diffusivities, which we multiplied by our own heat capacities. For 19 oxide and nitride films the median was 0.8 too, but that range was 0.5 to 1.6, and it predicted the changes between one laboratory's films no better than assuming none. In–Zn and In–Ga–Zn oxides read 0.45 to 0.75, and no oxide of Hf or Zr could be checked. Other temperatures are nearly unchecked, and the cold values can be much lower still, as Si₃N₄'s was at 100 K.", "at_300_k_w_per_m_k": 0.794, "along_x_y_and_z_at_300_k_w_per_m_k": [0.847, 0.741, 0.794], "by_temperature_w_per_m_k": {"100 K": 0.357, "150 K": 0.512, "200 K": 0.634, "250 K": 0.726, "300 K": 0.794, "400 K": 0.88, "500 K": 0.928, "600 K": 0.958}}, "dielectric_response": {"method": "Perturbation theory in r²SCAN+rVV10 by our DFT code, on a shifted 2×2×2 mesh, with the ions' part from the harmonic modes at Γ. One soft mode can dominate that part in a cell.", "known_error": "These weren't themselves checked against measurements. In 356 oxide cells both constants were a median 2% above those of a method in VASP, whose static constant erred by about 25% against measured oxides. That one was 1.6 to 1.8 times too high for five of nine films with much La or Zr, and only 0.4 to 0.6 of the four highest measured constants, those of Nb₂O₅, SrTa₂O₆, LaLuO₃ and a bismuth borate.", "electronic_dielectric_constant": 4.11, "static_dielectric_constant": 16.0, "mean_born_charges_e": {"Al": 3.15, "Hf": 4.93, "O": -2.4, "Ti": 4.74}}, "run_times": ["r²SCAN+rVV10 relaxation, perturbation theory with a field and Allen–Feldman sums in our DFT code (99 atoms): 665 s on 16 vCPUs (AMD EPYC)."]}